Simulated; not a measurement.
{"reaction": "Cu(nacnac)(C2H4) → Cu(nacnac) + C2H4", "what": "Loss of C2H4 from (N,N'-dimethyl-2,4-pentanediiminato)(ethylene)copper as a neutral molecule, in the gas", "ligands": {"nacnac": "N,N'-dimethyl-2,4-pentanediiminato", "C2H4": "ethylene"}, "about": "Each species is calculated as one uncharged molecule in vacuum, in its lowest form found, whatever its form in a real solid, liquid or vapour. Molecules are chosen to fill series, and some have never been made.", "series": ["Loss of L from Cu(nacnac)L as a neutral molecule, in the gas", "Loss of C2H4 from Cu(C2H4)Z as a neutral molecule, in the gas"], "method": {"program": "The DFT code, in Gaussian basis sets, with all electrons and scalar relativity (X2C).", "structures": "Shapes, conformers and spins were searched with the learned potential OrbMol-v2. The lowest few of each spin were then relaxed in PBE0-D3(BJ), which also gave the harmonic vibrations. That used x2c-TZVPPall on C and H, and the energies' basis on other atoms.", "energies": "Single points on those structures, each with a search for lower electronic states, in x2c-TZVPPall (quadruple zeta from K on) with added diffuse functions, and with no counterpoise correction. Open shells are unrestricted, and so is a singlet where that lowers it. Each species has the spin that is lowest in ωB97M-V, which is the main method. ωB97M(2) is a double hybrid. Its second-order term can fail badly for a partly filled d shell, above all in the first row.", "CCSD(T)": "On restricted Hartree–Fock orbitals, in x2c-TZVPPall, plus MP2's change on going to x2c-QZVPPall with added diffuse functions. Hf to Hg instead have cc-pwCVTZ-PP and cc-pwCVQZ-PP, with core potentials. The valence is correlated, with any shells just under it, and the rest is frozen. It isn't extrapolated to a complete basis.", "thermal_terms": "An ideal gas at 1 bar, of rigid rotors with PBE0-D3(BJ)'s unscaled harmonic vibrations. The entropy of modes under about 100 cm⁻¹ is damped by Grimme's formula. Only one conformer counts, so entropies and free energies of floppy molecules are rough. All the methods share these terms, and the spin–orbit shift.", "charges_and_bond_orders": "Intrinsic charges and spin populations come from the DFT code's own form of intrinsic atomic orbitals, and bond orders are Wiberg–Mayer indices in similar orbitals.", "spin_orbit_coupling": "Only degenerate radicals' first-order lowering is counted, from their PBE0 orbitals, or for a free atom from the DFT code's built-in PBE atom."}, "check_against_measurements": "On 25 measured binding enthalpies of neutral ligands (mostly CO on transition metals, and amines and ethers on group 13), ωB97M-V is off by a mean of 13 kJ/mol (12%), and misses the marks that were set beforehand. Its changes between like molecules are 52% off, and 23 of the 27 clear ones have the right sign. The other methods' mean errors are PBE0-D3(BJ) 14% (a miss), r²SCAN-D4 17% (a miss), ωB97M(2) 27% (a miss), CCSD(T) 9.9% on 18. CCSD(T)'s leaves out 2 cases with a free Cu atom or opposed spins, withheld by a rule made after this check showed that such values can be far off.", "check_of_the_search": "Of 139 random reactions that were searched again, with 2.5 times the effort and other random starts, 0 of 263 species and 2 of 32 saddles came out over 4 kJ/mol lower. The largest fall in a barrier was 41 kJ/mol (13%). The reaction enthalpies moved by a mean of 0.1 kJ/mol (0.04%). That leaves out 1 whose repeat hadn't ended.", "products_less_reactants": {"enthalpy_at_298_K_kJ_per_mol": {"ωB97M-V": 126.5, "PBE0-D3(BJ)": 139.2, "r²SCAN-D4": 165.0, "ωB97M(2)": 145.9, "CCSD(T)": 137.4}, "agreement": "The 5 values agree on its sign. They span 39 kJ/mol, or 30% of ωB97M-V's.", "its_parts_kJ_per_mol": {"ωB97M-V electronic energy": 132.9, "spin–orbit shift": 0.0, "PBE0-D3(BJ) zero-point energy": -9.0, "heating to 298 K": 2.7}, "PBE0-D3(BJ)_entropy_at_298_K_J_per_mol_K": 167, "ωB97M-V_Gibbs_energy_at_1_bar_kJ_per_mol": {"298 K": 77, "500 K": 42, "700 K": 9}, "D3(BJ)_dispersion's_part_of_PBE0's_value_kJ_per_mol": 13.8}, "the_broken_bond_in_PBE0-D3(BJ)": {"ligand": "C2H4", "binds": "by 2 of its 2 possible donor atoms", "distances_Å": {"Cu–C": [1.969, 1.97]}, "sum_of_those_bonds'_orders": 0.81, "ligand's_intrinsic_charge_e": -0.31, "ligand's_Bader_charge_e": -0.16, "electronic_energy_to_part_the_unrelaxed_fragments_kJ_per_mol": 204, "their_relaxation_afterwards_kJ_per_mol": {"the rest": -32, "the ligand": -27}}, "ceilings_on_the_rate": {"method": "A rough ceiling, as no path was searched: the equilibrium constant, times the rate at which the two products would rejoin if every collision of hard spheres 5 Å across did so, and at most kT/h. A barrier to rejoining, a change of spin or the need to line up makes the real rate lower, perhaps by powers of ten. It's the forward rate alone, in the high-pressure limit, so a small molecule at a reactor's pressure can be far slower, and a surface far faster. The rates aren't checked against measurements, and an error of 10 kJ/mol changes one 8-fold at 300 °C. The methods share their entropies, whose error can be tenfold too, and isn't in the spread.", "200 °C": {"log10_of_the_rate_per_s": {"ωB97M-V": 4.7, "PBE0-D3(BJ)": 3.3, "r²SCAN-D4": 0.5, "ωB97M(2)": 2.6, "CCSD(T)": 3.5}, "spread_across_methods_in_powers_of_ten": 4.3, "in_ωB97M-V": {"set_by": "the products' parting", "ΔH_kJ_per_mol": 125, "log10_of_the_prefactor_of_exp(−ΔH/RT)_per_s": 18.5}}, "300 °C": {"log10_of_the_rate_per_s": {"ωB97M-V": 7.1, "PBE0-D3(BJ)": 5.9, "r²SCAN-D4": 3.6, "ωB97M(2)": 5.3, "CCSD(T)": 6.1}, "spread_across_methods_in_powers_of_ten": 3.5, "in_ωB97M-V": {"set_by": "the products' parting", "ΔH_kJ_per_mol": 123, "log10_of_the_prefactor_of_exp(−ΔH/RT)_per_s": 18.3}}, "400 °C": {"log10_of_the_rate_per_s": {"ωB97M-V": 8.8, "PBE0-D3(BJ)": 7.8, "r²SCAN-D4": 5.8, "ωB97M(2)": 7.3, "CCSD(T)": 7.9}, "spread_across_methods_in_powers_of_ten": 3.0, "in_ωB97M-V": {"set_by": "the products' parting", "ΔH_kJ_per_mol": 122, "log10_of_the_prefactor_of_exp(−ΔH/RT)_per_s": 18.2}}}, "species": [{"species": "Cu(nacnac)(C2H4)", "name": "(N,N'-dimethyl-2,4-pentanediiminato)(ethylene)copper", "formula": "C9H17CuN2", "spin": "singlet", "starts_relaxed": {"by the learned potential": 48, "by DFT, until clearly higher": 1}, "in_PBE0-D3(BJ)": {"bonds_to_the_centre": [{"ligand": "nacnac", "count": 1, "binds": "by 2 of its 2 possible donor atoms", "distances_Å": {"Cu–N": [1.914, 1.915]}, "sum_of_those_bonds'_orders": 0.59, "ligand's_intrinsic_charge_e": -0.62}, {"ligand": "C2H4", "count": 1, "binds": "by 2 of its 2 possible donor atoms", "distances_Å": {"Cu–C": [1.969, 1.97]}, "sum_of_those_bonds'_orders": 0.81, "ligand's_intrinsic_charge_e": -0.31}], "angles_degrees": {"C2H4–Cu–N": [130], "N–Cu–N": [101]}, "centre's_charge_e": {"intrinsic": 0.93, "Bader": 0.71}, "dipole_moment_D": 0.2, "highest_filled_level_eV": -5.12, "orbital_gap_eV": 4.92, "zero_point_energy_kJ_per_mol": 651.9, "entropy_at_298_K_J_per_mol_K": 491, "strongest_harmonic_infrared_bands_[cm⁻¹,km/mol]": [[1425, 179], [1544, 375], [1586, 285], [1622, 243], [3003, 187]], "atoms_Å": "Cu 0.000 0.000 0.000; C 2.412 -0.260 3.475; C 1.357 -0.495 2.427; N 1.325 0.274 1.355; C 2.319 1.321 1.244; C 0.464 -1.545 2.677; C -0.608 -2.000 1.900; C -1.384 -3.162 2.457; N -0.965 -1.478 0.740; C -2.101 -2.061 0.057; H 2.340 0.750 3.885; H 2.312 -0.970 4.292; H 3.415 -0.359 3.052; H 3.342 0.926 1.229; H 2.261 2.043 2.067; H 2.168 1.870 0.318; H 0.626 -2.080 3.602; H -1.364 -4.012 1.771; H -0.973 -3.481 3.411; H -2.434 -2.899 2.604; H -2.275 -1.530 -0.875; H -1.943 -3.117 -0.189; H -3.022 -1.998 0.648; C 0.267 1.321 -1.436; C -0.810 0.496 -1.726; H 0.111 2.315 -1.029; H 1.235 1.150 -1.895; H -0.703 -0.333 -2.418; H -1.827 0.832 -1.553"}}, {"species": "Cu(nacnac)", "name": "(N,N'-dimethyl-2,4-pentanediiminato)copper", "formula": "C7H13CuN2", "spin": "singlet", "spins_tried": ["singlet", "triplet"], "starts_relaxed": {"by the learned potential": 30, "by DFT, until clearly higher": 2}, "in_PBE0-D3(BJ)": {"bonds_to_the_centre": [{"ligand": "nacnac", "count": 1, "binds": "by 2 of its 2 possible donor atoms", "distances_Å": {"Cu–N": [1.844, 1.844]}, "sum_of_those_bonds'_orders": 0.78, "ligand's_intrinsic_charge_e": -0.63}], "angles_degrees": {"N–Cu–N": [121]}, "centre's_charge_e": {"intrinsic": 0.63, "Bader": 0.57}, "dipole_moment_D": 0.06, "highest_filled_level_eV": -5.25, "orbital_gap_eV": 4.65, "zero_point_energy_kJ_per_mol": 508.7, "entropy_at_298_K_J_per_mol_K": 439, "strongest_harmonic_infrared_bands_[cm⁻¹,km/mol]": [[1423, 343], [1466, 114], [1525, 462], [1578, 174], [3004, 186]], "atoms_Å": "Cu 0.000 0.000 0.000; C 2.322 -3.266 -0.296; C 1.649 -1.921 -0.370; N 0.532 -1.735 0.327; C 0.001 -2.812 1.128; C 2.284 -0.961 -1.193; C 2.008 0.382 -1.539; C 2.992 1.030 -2.477; N 0.975 1.101 -1.113; C 0.823 2.468 -1.553; H 3.222 -3.290 -0.906; H 2.598 -3.509 0.734; H 1.652 -4.058 -0.639; H -0.253 -3.693 0.528; H -0.909 -2.476 1.620; H 0.700 -3.136 1.908; H 3.182 -1.339 -1.662; H 3.786 0.341 -2.751; H 2.496 1.366 -3.391; H 3.444 1.914 -2.019; H 0.716 2.547 -2.641; H -0.072 2.892 -1.103; H 1.672 3.097 -1.261"}}, {"species": "C2H4", "name": "ethylene", "formula": "C2H4", "smiles": "C=C", "spin": "singlet"}], "run_times": ["search over shapes, conformers and spins, with the learned potential OrbMol-v2, 3 runs (6 to 29 atoms): 14 to 239 s each on 4 vCPUs (AMD EPYC, Intel Xeon).", "PBE0-D3(BJ) relaxations and vibrations, in the DFT code (29 atoms): 226 s on 16 vCPUs (AMD EPYC).", "single points in four functionals, with PBE0's charges and bond orders, in the DFT code (29 atoms): 189 s on 16 vCPUs (Intel Xeon).", "PBE0-D3(BJ) relaxations and vibrations, in the DFT code (23 atoms): 264 s on 8 vCPUs (AMD EPYC).", "single points in four functionals, with PBE0's charges and bond orders, in the DFT code (23 atoms): 168 s on 8 vCPUs (AMD EPYC).", "PBE0-D3(BJ) relaxations and vibrations, in the DFT code (6 atoms): 10 s on 4 vCPUs (AMD EPYC).", "single points in four functionals, with PBE0's charges and bond orders, in the DFT code (6 atoms): 17 s on 4 vCPUs (AMD EPYC).", "CCSD(T) in a triple-zeta basis, and MP2 in a quadruple-zeta one, in the DFT code, 2 runs (23 to 29 atoms): 33 to 77 s each on one H200.", "CCSD(T) in a triple-zeta basis, and MP2 in a quadruple-zeta one, in the DFT code (6 atoms): 5 s on 4 vCPUs (AMD EPYC).", "PBE0-D3(BJ) single points of the two unrelaxed fragments, in the DFT code (23 atoms): 30 s on 8 vCPUs (AMD EPYC)."]}